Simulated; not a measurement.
{"formula": "Ba4TiSb4", "space_group": "P4_2/nmc", "property": "point defect", "of": {"defect": "Al on Ti's site"}, "method": {"name": "r²SCAN+rVV10 supercell at one k-point, searched from several starting structures in PBEsol, corrected for its size, and set against HSE06's band edges", "program": "VASP 6.6.1, with our DFT code for the band edges and the permittivity, and pydefect 0.10.1 for the correction", "known_error": "Twenty-four acceptors' levels were 0.26 eV from measured ones on average, and mostly too deep, and localised holes were up to 0.8 eV too deep; formation energies were 0.5 eV off for Schottky and Frenkel pairs, nearly all in halides, and a like calculation of neutral oxygen vacancies was 0.8 eV off."}, "notes": ["Charges from +1 to −1 were calculated, in a supercell of 54 atoms whose images lie 10.0 Å apart. There, at one mean-value k-point, away from Γ, VASP relaxed nine defect structures with PBEsol, and then, with r²SCAN+rVV10, the best at each charge that the defect held. A relaxation stops, often at its first step in the second functional, once it is predicted to gain under 4 meV more in the first or 8 meV in the second, and that gain is counted. One that runs out of steps may have up to 50 meV left. The size correction (after Kumagai and Oba) uses a static permittivity of 16.5 to 17.0 by axis.", "Only the nearest neighbours are listed, so longer bonds may be left out.", "The remaining notes are on the crystal's structure and ground state.", "Without spin–orbit coupling, a narrow gap in r²SCAN+rVV10 of a compound of Sb, Te, Hg or Tl can be too wide as well as too narrow.", "With spin–orbit coupling a gap in r²SCAN+rVV10 is usually too narrow, so it needn't be nearer the real one than the gap without."], "caution": "Some of these results are doubtful; see the notes after them.", "values": {"host_band_gap_eV": 1.09, "stable_charges": [0, -1], "further_charges_may_be_stable": true, "transition_levels": [{"charges": "0/-1", "above_valence_band_eV": 0.12, "below_conduction_band_eV": 0.96}], "formation_energy_with_fermi_level_at_valence_band_top_eV": {"0": 0.46, "-1": 0.59}, "formation_energy_with_fermi_level_in_mid_gap_eV": 0.04, "growth_for_these_energies": {"favours_the_defect": "most", "chemical_potentials_from_elements_at_0_K_eV": {"Al": -0.55, "Ti": -0.66}, "in_equilibrium_with": ["the phases into which the crystal would decompose, in its place", "solid Ba₅Sb₄ from the Materials Project", "solid Ti₁₀Sb₇ (structure by analogy)", "solid TiSb from the Materials Project", "solid Ba₃AlSb₃ from the Materials Project"]}, "unpaired_electrons": {"0": 1, "-1": 0}}, "structure": {"origin_choice": 2, "cell": {"a": 9.975, "c": 7.267}, "sites": [["Ba", "8g", 0.25, 0.0228, 0.5653], ["Ti", "2a", 0.75, 0.25, 0.75], ["Sb", "8g", 0.25, 0.5249, 0.0484]], "relaxed_in": "r²SCAN+rVV10", "starting_structure": "a calculated one from the Alexandria database"}, "ground_state": {"method": "r²SCAN+rVV10", "program": "our DFT code", "energy_above_hull_meV_per_atom": 17, "magnetic_order": "none"}, "notes_on_the_results": {"notes": ["Aligned by the mean electrostatic potential, HSE06's valence-band top lies 0.16 eV below r²SCAN+rVV10's, and its conduction-band bottom 0.13 eV above r²SCAN+rVV10's, whose gap is 0.79 eV with the supercell's settings. These values leave out spin–orbit coupling, which narrows the ground state's gap by 0.15 eV. Unless it is said below, a deep level stays put while those edges move, so its depth changes by that edge's shift.", "At the level (0/−1) the hole is localised on a pair of Sb that were 4.36 Å apart. Its energy is taken from the orbital that it empties, in the distorted cell with that orbital filled, since r²SCAN would spread it out, and moves with the valence-band top from r²SCAN to HSE06. In our tests holes that spread this far over their neighbours came out 0.2 to 0.3 eV too deep in a cell of the usual size. So this acceptor may really be shallow. It isn't known whether the defect can turn positive, since no starting structure put a second hole into the first one's distortion.", "At a charge of −1, it has 4 Sb at 2.72 Å, where Ti had 4 Sb at 2.68 Å. At a charge of 0 the defect has the localised hole. It is shared by two Sb, which close from 4.36 to 4.14 Å and hold 30% of its orbital each.", "These energies put the crystal 17 meV per atom above its competing phases of other formulas, which is within the functional's error, so it is taken as level with them, which narrows the chemical potentials' range or fixes them.", "These further numbers aren't settled. The distortion that traps the hole costs 0.19 eV, so that its light would peak at 0.77 eV.", "With the Fermi level less than 0.50 eV below the conduction-band bottom its energy is below zero, so it would form until it had pushed the Fermi level back.", "The remaining notes are on the crystal's structure and ground state.", "Another structure of this formula, one built by analogy with a form of Ba₄TiAs₄, in space group P-43n, lies 17 meV per atom below the crystal."]}, "run_times": {"this_property": ["Our DFT code, r²SCAN single point, 2 runs (18 atoms): 16 s (16 k-points) and 27 s (54 k-points) on 4 vCPUs (AMD EPYC).", "Our DFT code, r²SCAN single point with band energies, 3 runs (18 atoms, 54 k-points): from 12 s (bands at 9 k-points) to 19 s (bands at 38 k-points) on 16 vCPUs (AMD EPYC), summing to 43 s.", "Our DFT code, HSE06 single point with band energies (18 atoms, 36 k-points, bands at 5 k-points): 5.9 min on 32 vCPUs (Intel Xeon).", "Our DFT code, r²SCAN single point with band energies (18 atoms, 36 k-points, bands at 4 k-points): 32 s on 4 vCPUs (Intel Xeon).", "Our DFT code, r²SCAN DFPT Γ-point phonons, permittivity and Born charges with their ground state (18 atoms, 54 k-points, further k-points of its own for the field's response): 1.8 min on 16 vCPUs (AMD EPYC).", "pydefect, finite-size charge corrections, 11 runs: 1 to 3 s each on 4 vCPUs, summing to 24 s.", "Its runs, timed or not, include those on the perfect crystal, and any on an element, but not those behind its hull of competing phases."]}}